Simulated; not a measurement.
{"formula": "AgCrTiS4", "space_group": "I2_12_12_1", "property": "dielectric response", "method": {"name": "PBEsol+U (U = 2.8 eV on Cr) perturbation theory, at 0 K", "program": "dft", "known_error": "In our tests of PBEsol on magnetic insulators, nearly all with a U, the electronic permittivity was typically 17% above the measured one (17 crystals, whose mean errors ran from 5 to 40%), and the static one typically 15% off, mostly too high, and at worst by about 43% (19, many measured at room temperature)."}, "notes": ["The remaining notes are on the crystal's structure and ground state.", "r²SCAN can choose the wrong magnetic order, or give one to a crystal that really has none."], "caution": "The crystal's structure or ground state is in some doubt; see the notes after the results.", "values": {"static_permittivity": null, "electronic_permittivity": null, "ionic_permittivity": null, "refractive_index": null, "principal_refractive_indices": null, "birefringence": null, "reflectance_below_the_gap": null, "electronic_polarisability_Å3_per_formula_unit": null, "static_permittivity_tensor": null, "electronic_permittivity_tensor": null, "born_charges_e": null, "infrared_active_frequencies_cm-1": null, "permittivity_that_each_adds": null, "other_optical_frequencies_cm-1": null, "highest_polar_longitudinal_frequency_cm-1": null}, "structure": {"cell": {"a": 7.219, "b": 7.321, "c": 10.19}, "sites": [["Ag", "4c", 0, 0.25, 0.1274], ["Cr", "4a", 0.4984, 0, 0.25], ["Ti", "4b", 0.25, 0.7665, 0], ["S", "8d", 0.0031, 0.4764, 0.5114], ["S", "8d", 0.2201, 0.2516, 0.7376]], "relaxed_in": "r²SCAN", "starting_structure": "a calculated one from the Materials Project"}, "ground_state": {"method": "r²SCAN", "program": "dft", "energy_above_hull_meV_per_atom": 4, "magnetic_order": "antiferromagnetic"}, "notes_on_the_results": {"notes": ["No permittivity is given. In r²SCAN the gap is under 0.3 eV, so the crystal was relaxed again in PBEsol+U, with a U of 2.8 eV on Cr. These results are for that crystal, and the structure that is given is the one from which it began. The new cell is 2.7% smaller, and its gap on the k-mesh is 0.13 eV. In PBEsol+U the crystal has no gap, so it screens a steady field completely.", "The remaining notes are on the crystal's structure and ground state.", "Calculated moments can open a gap as narrow as this crystal's in one that is really a metal, as r²SCAN's do in TaSe₂, though a real gap may also be wider."]}, "run_times": {"this_property": ["r²SCAN+U single point, 6 runs (28 atoms, 24 k-points, spin-polarised): 41 to 78 s each on 4 vCPUs (AMD EPYC), summing to 6.3 min.", "r²SCAN+U single point (28 atoms, 128 k-points, spin-polarised): 55 s on 16 vCPUs (AMD EPYC).", "r²SCAN+U search for the lowest filling of the orbitals (28 atoms, 4 k-points, spin-polarised, light settings): 23 s on 4 vCPUs (AMD EPYC).", "r²SCAN+U relaxation, 2 runs (28 atoms, spin-polarised): 47 s (72 k-points, 2 steps) and 67 s (36 k-points, 8 steps) on 16 vCPUs (AMD EPYC).", "PBEsol+U single point, 6 runs (28 atoms, 24 k-points, spin-polarised): 32 to 61 s each on 4 vCPUs (AMD EPYC), summing to 4.8 min.", "PBEsol+U single point (28 atoms, 128 k-points, spin-polarised): 59 s on 16 vCPUs (AMD EPYC).", "PBEsol+U search for the lowest filling of the orbitals (28 atoms, 4 k-points, spin-polarised, light settings): 34 s on 4 vCPUs (AMD EPYC).", "PBEsol+U relaxation, 2 runs (28 atoms, 72 k-points, spin-polarised): 33 s (2 steps) and 77 s (7 steps) on 16 vCPUs (AMD EPYC).", "PBEsol+U single point with band energies, 4 runs (28 atoms, 72 k-points, spin-polarised): from 36 s (bands at 12 k-points) to 79 s (bands at 70 k-points) on 16 vCPUs (AMD EPYC), summing to 3.5 min.", "Together these used 3.3 vCPU-hours."]}}